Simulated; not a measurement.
{"formula": "In(OH)3", "space_group": "R-3", "property": "relaxed structure and ground state", "method": {"name": "optB88-vdW", "program": "VASP 6.6.1", "in_general": "The crystal is relaxed with density functional theory in VASP, a plane-wave PAW code, using optB88-vdW, a nonlocal van der Waals functional, with spin. DFT starts from a learned potential's guess (PET-MAD or PET-OMat) where that lies near the starting structure, and from the starting structure too where the guess goes far. A few collinear magnetic orders are tried wherever a moment survives, and the relaxation keeps the starting symmetry unless such an order lowers it. All this is at 0 K, for perfectly ordered crystals, without zero-point energy, spin–orbit coupling or a Hubbard U. VASP gives the energies, forces and stresses, and our own optimiser moves the atoms and the cell, with the stress corrected for the finite cutoff.", "caveats": ["The real crystal is cubic, with each H in one of two places at random. This is an ordered model of it."]}, "structure": {"cell": {"a": 11.38, "c": 6.892}, "sites": [["In", "3a", 0, 0, 0], ["In", "9e", 0.5, 0, 0], ["O", "18f", 0.0056, 0.1635, 0.1748], ["O", "18f", 0.0541, 0.2734, 0.6063], ["H", "18f", 0.0248, 0.5992, 0.6482], ["H", "18f", 0.0753, 0.8809, 0.7374]], "relaxed_in": "optB88-vdW", "starting_structure": "a calculated one from the Materials Project", "before_relaxation": {"space_group": "R-3", "cell": {"a": 11.299, "c": 6.842}, "sites": [["In", "3a", 0, 0, 0], ["In", "9e", 0.5, 0, 0], ["O", "18f", 0.0059, 0.1628, 0.1761], ["O", "18f", 0.0541, 0.2744, 0.6059], ["H", "18f", 0.0256, 0.6002, 0.6485], ["H", "18f", 0.0758, 0.8808, 0.7379]]}}, "values": {"volume_Å3_per_atom": 9.2, "density_g_per_cm3": 4.27, "formation_energy_eV_per_atom": -1.33, "band_gap_eV": 2.82, "least_direct_gap_eV": 2.91, "magnetic_order": "none"}, "notes_on_the_results": {"notes": ["Relaxed In(OH)₃: space group R-3, 28 atoms in the primitive cell, 9.20 Å³ per atom, 4.27 g/cm³", "Neighbours: In1 has 6 O at 2.19 Å [InO₆ octahedron]. In2 has 6 O (4 at 2.18 and 2 at 2.22 Å) [InO₆ octahedron, angles 86 to 94°]. O1 has 1 H at 1.00 Å and 2 In at 2.18 and 2.19 Å (In–O–In 133°). O2 has 1 H at 1.00 Å and 2 In at 2.18 and 2.22 Å (In–O–In 131°). H1 has 1 O at 1.00 Å, and faces 1 O at 1.83 Å (O–H···O 175°). H2 has 1 O at 1.00 Å, and faces 1 O at 1.68 Å (O–H···O 173°).", "Formation energy: −1.330 eV per atom, from tetragonal In (space group I4/mmm), O₂ molecules and H₂ molecules.", "Magnetism: no moments survive from a start with parallel spins.", "Band gap (optB88-vdW): 2.82 eV, indirect, from the zone-boundary point k = (0, 1, 0.5) to Γ. The least direct gap is 2.91 eV, at Γ. Here k is in the reciprocal axes of the conventional cell."]}, "run_times": {"this_calculation": ["The learned potential PET-MAD, first guess at the structure, which DFT may not use (28 atoms): 15 s on 4 vCPUs (AMD EPYC).", "VASP, optB88-vdW single point, 2 runs (28 atoms): 66 s (3×3×3 k-mesh, spin-polarised, light settings) and 3.5 min (5×5×5 k-mesh) on 32 vCPUs (AMD EPYC).", "The learned potential PET-OMat, finite-difference Hessian to precondition DFT's relaxation (28 atoms): 10 s on 4 vCPUs (Intel Xeon).", "VASP, optB88-vdW relaxation (28 atoms, 3×3×3 k-mesh, 3 steps): 2.6 min on 32 vCPUs (AMD EPYC).", "VASP, optB88-vdW single point with band energies (28 atoms, 32 k-points, bands at 47 k-points): 4.5 min on 32 vCPUs (AMD EPYC).", "Together these used 6.3 vCPU-hours."]}}